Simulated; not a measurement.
{"material": "amorphous Ti₇₂Si₂₈ oxide", "nominal_atomic_percent": {"O": 66.67, "Si": 9.33, "Ti": 24.0}, "how_its_cells_were_made": "The learned potential PET-MAD-S 1.6 cooled 6 melts of about 100 atoms (starting temperature 3200 to 3700 K) at 71 to 81 K/ps, with its pressure corrected to DFT's, to 45% of their starting temperature, and then to 300 K in a few ps. VASP, in r²SCAN+rVV10 without spin, then relaxed each glass's atoms and volume at 0 K. Springs kept the hot anions from pairing. So fast a quench leaves more disorder than a real glass has, and the composition may really crystallise or unmix.", "cells": 6, "density": {"method": "The volume that VASP's r²SCAN+rVV10 gave after the learned potential's quench.", "known_error": "It was 4% from the measured density (root mean square) in 45 oxide glasses and dense films.", "g_per_cm3": 3.34}, "thermal_conductivity": {"method": "Calculated by the harmonic theory of Allen and Feldman, in r²SCAN+rVV10 without spin, by our plane-wave PAW DFT code. That relaxed each cell's atoms again at its volume, to 0.003 eV/Å, and found its force constants by perturbation theory, at 500 eV and Γ. They were interpolated to 4×4×4 wavevectors, with the long-ranged forces of the Born charges. A mode's diffusivity sums its couplings to the others by the heat flux, and we gave that sum's delta function a Gaussian's standard deviation of 1.3 meV, which is four spacings of the lower half of the modes. The modes have Bose–Einstein statistics, and the structure is frozen at every temperature. Anharmonicity, the long free paths of sound waves, any electrons' heat and a film's interfaces are left out.", "known_error": "It usually reads low, and it failed its check on films. For about 55 bulk oxide glasses at room temperature, it gave a median 0.8 of the measured value, and 0.65 to 1.1 for eight in ten. About a quarter of those were measured as diffusivities, which we multiplied by our own heat capacities. For 19 oxide and nitride films the median was 0.8 too, but that range was 0.5 to 1.6, and it predicted the changes between one laboratory's films no better than assuming none. In–Zn and In–Ga–Zn oxides read 0.45 to 0.75, and no oxide of Hf or Zr could be checked. Other temperatures are nearly unchecked, and the cold values can be much lower still, as Si₃N₄'s was at 100 K.", "numerical_tests": "In tests on three to fourteen oxide cells each, other k-points, a higher cutoff or HSE06 moved the value at 300 K by under 2%. Twice the atoms moved Al₂O₃'s by 2%, and SiO₂'s by −1 ± 8%. VASP's force constants, with our own sum, agreed within 3% in two cells.", "cautions": ["Some of these results are doubtful; see the notes after them."], "at_300_k_w_per_m_k": 1.03, "its_standard_error_over_the_cells": 0.03, "by_cell_at_300_k_w_per_m_k": {"1": 0.938, "2": 1.01, "3": 0.969, "4": 1.1, "5": 1.12, "6": 1.07}, "thermal_diffusivity_at_300_k_mm2_per_s": 0.448, "by_temperature_w_per_m_k": {"100 K": 0.477, "150 K": 0.686, "200 K": 0.839, "250 K": 0.951, "300 K": 1.03, "400 K": 1.14, "500 K": 1.21, "600 K": 1.25}, "notes_on_the_results": {"cautions": ["In cell 5, some interpolated modes away from Γ are imaginary, and are left out."]}}, "minimum_thermal_conductivity": {"method": "Cahill and Pohl's formula, for comparison, with the speeds of sound from Voigt's averages of VASP's r²SCAN+rVV10 elastic constants. For those a learned potential proposed how the ions follow a strain.", "known_error": "For about 75 oxides and nitrides, the value at 300 K was a median 1.0 times the measured one, and 0.7 to 1.6 for eight in ten. Such cells' Young's moduli average about a fifth under the measured ones, so the speeds are probably a tenth low.", "longitudinal_and_transverse_speeds_km_per_s": [5.93, 3.29], "at_300_k_w_per_m_k": 1.1, "at_high_temperature_w_per_m_k": 1.3}, "thermodynamics": {"method": "Our harmonic sums over the same r²SCAN+rVV10 modes of our DFT code, at constant volume.", "known_error": "They weren't checked against measurements. They leave out anharmonicity, expansion, the glass transition and the configurational entropy.", "heat_capacity_j_per_g_k": {"100 K": 0.248, "150 K": 0.398, "200 K": 0.52, "250 K": 0.616, "300 K": 0.69, "400 K": 0.791, "500 K": 0.854, "600 K": 0.894}, "vibrational_entropy_at_300_k_j_per_k_and_mole_of_atoms": 16.3, "zero_point_energy_mev_per_atom": 83.3}, "vibrations": {"method": "Our sums over the same harmonic r²SCAN+rVV10 modes and Allen–Feldman diffusivities of our DFT code, with the cells pooled. A participation ratio is 1 where all atoms share a mode's energy equally.", "known_error": "They weren't checked against measurements. In four cells of various glasses, VASP's wavenumbers agreed within about 5 cm⁻¹ (root mean square). So small a cell describes the lowest band poorly, and overstates a localised mode's participation ratio.", "columns": ["per cent of the modes", "their mean diffusivity in mm²/s", "per cent of the conductivity at 300 K", "their mean participation ratio at Γ", "per cent of the infrared intensity at Γ, by the Born charges of every cell"], "by_wavenumber_per_cm": {"0 to 100": [5.3, 0.839, 14.4, 0.41, 0.6], "100 to 200": [14.5, 0.58, 26.2, 0.46, 3.0], "200 to 300": [16.3, 0.467, 22.0, 0.46, 7.7], "300 to 400": [14.8, 0.371, 14.3, 0.46, 15.1], "400 to 500": [12.5, 0.312, 8.8, 0.41, 16.6], "500 to 600": [9.9, 0.323, 6.1, 0.37, 15.1], "600 to 700": [7.8, 0.313, 3.8, 0.32, 11.6], "700 to 800": [5.5, 0.305, 2.1, 0.25, 7.9], "800 to 900": [4.2, 0.255, 1.0, 0.17, 7.0], "900 to 1000": [4.7, 0.233, 0.8, 0.14, 8.3], "1000 to 1100": [3.4, 0.27, 0.5, 0.11, 5.7], "1100 to 1200": [1.0, 0.078, 0.0, 0.03, 1.5], "1200 to 1300": [0.1, 0.025, 0.0, 0.02, 0.1]}}, "dielectric_response": {"method": "Perturbation theory in r²SCAN+rVV10 by our DFT code, on a shifted 2×2×2 mesh, with the ions' part from the harmonic modes at Γ. One soft mode can dominate that part in a cell, so these are medians over every cell.", "known_error": "These weren't themselves checked against measurements. In 356 oxide cells both constants were a median 2% above those of a method in VASP, whose static constant erred by about 25% against measured oxides. That one was 1.6 to 1.8 times too high for five of nine films with much La or Zr, and only 0.4 to 0.6 of the four highest measured constants, those of Nb₂O₅, SrTa₂O₆, LaLuO₃ and a bismuth borate.", "electronic_dielectric_constant": 4.25, "static_dielectric_constant": 17.4, "mean_born_charges_e": {"O": -2.31, "Si": 3.94, "Ti": 4.89}}, "run_times": ["r²SCAN+rVV10 relaxation, perturbation theory with a field and Allen–Feldman sums in our DFT code, 6 runs (99 to 102 atoms): 496 to 549 s each on 16 vCPUs (AMD EPYC)."]}